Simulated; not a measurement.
{"formula": "MnF3", "space_group": "Pbam", "property": "magnetic ground state among collinear orders", "method": {"name": "r²SCAN+U (U = 1.7 eV on Mn)", "program": "dft", "known_error": "On oxides and halides with a U in our tests, it told rightly whether a magnet has a net moment or is an antiferromagnet in 158 of 184, missed measured ordered moments by 0.3 μB on average, and gave an order to 10 of 11 that really have none. Its competing phases and elements may have used one too. Put on one zero, their energies agreed within 0.13 meV per atom in nine of ten, but about one magnetic run in fifty ended in another state."}, "notes": ["The moments are spins alone, and a site's is that within a sphere whose radius is about 0.4 of its atom's shortest bond.", "A label such as F1 counts that element's sites, in the structure's order.", "In our tests on five chlorides and bromides, the gap in r²SCAN with a U was up to 1.5 eV too narrow. We have tested no fluoride, whose gap may be several eV too narrow."], "caution": "Some of these results are doubtful; see the notes after them.", "values": {"magnetic_order": "ferromagnetic", "kind_of_order_is_decided_in_this_method": true, "net_moment_μB_per_formula_unit": 4.0, "magnetisation_T": 0.83, "site_moments_μB": {"Mn": 3.31, "F1": 0.03, "F2": 0.03}, "list_of_orders": [{"order": "parallel spins", "energy_meV_per_magnetic_atom": 0}, {"order": "spins opposed in 1/6 of the Mn–Mn pairs at 3.82 Å, none at 5.32 Å and half at 5.41 Å", "energy_meV_per_magnetic_atom": 5.7}, {"order": "spins opposed in 1/3 of the Mn–Mn pairs at 3.82 Å, none at 5.32 Å and all at 5.41 Å", "energy_meV_per_magnetic_atom": 10.9}, {"order": "spins opposed in 1/3 of the Mn–Mn pairs at 3.82 Å, none at 5.32 Å and half at 5.41 Å", "energy_meV_per_magnetic_atom": 32}, {"order": "spins opposed in all of the Mn–Mn pairs at 3.82 Å, none at 5.32 Å and none at 5.41 Å", "energy_meV_per_magnetic_atom": 88}]}, "measured": ["Measured on MnF3 (monoclinic, C2/c): ordered moment 4 μB (for Mn, neutron diffraction).", "Measured on MnF3 (monoclinic, C2/c): ordered moment 4 μB (for Mn, 4.2 K)."], "structure": {"cell": {"a": 5.32, "b": 5.488, "c": 3.824}, "sites": [["Mn", "2a", 0, 0, 0], ["F", "2b", 0, 0, 0.5], ["F", "4g", 0.2172, 0.311, 0]], "relaxed_in": "r²SCAN+U (U = 1.7 eV on Mn)", "starting_structure": "a calculated one from the Materials Project"}, "ground_state": {"method": "r²SCAN+U", "program": "dft", "energy_above_hull_meV_per_atom": 13}, "notes_on_the_results": {"notes": ["By their coarse meshes of k-points, the list's energies can be several meV off.", "The crystal lies 13 meV per atom above another structure of this formula, a measured one (COD 2310706) in space group C2/c.", "The pairs that F bridges at over 140° are Mn–F–Mn at 3.82 Å (159 to 180°).", "This is the lowest state found from 11 collinear starts. The list's distances and energies, per Mn, are from rougher runs with fewer k-points, on the structure relaxed from parallel spins. With the two compared states relaxed and with the full k-points, the best other state of short period lies 10.6 meV per Mn higher. An order that turns over less often, as with two layers up and two down, lies closer to parallel spins, at +5.6 meV per Mn with the full k-points, but isn't counted as the best other state. The gap depends on the magnetic order: on the k-points of the final runs in r²SCAN+U, an order with opposed spins at +10.6 meV per Mn has a gap about 1.4 eV wider than the given order's. The list leaves out further states, from +32 up.", "The electrons with a U may settle in several states, and this is the lowest that a search found in this cell."]}}